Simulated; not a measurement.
{"formula": "Gd2PbAt2", "space_group": "P-3m1", "property": "band gap", "method": {"name": "HSE06, without phonons or spin–orbit coupling", "program": "dft", "known_error": "In our tests on ten halides of Tl or Pb, HSE06 without spin–orbit coupling missed the measured gap by 0.3 eV on average, either way."}, "notes": ["Spin–orbit coupling, which is left out, may narrow or close this gap.", "In our tests on 186 insulators with lead, it took 0.3 eV off the gap in the median, and up to 1.4.", "HSE06 with spin–orbit coupling isn't set up here for magnets.", "The remaining notes are on the crystal's structure and ground state.", "Nearly all the compounds of At from which the hull is built are copies of like elements' compounds, so a missing competing phase is likelier than usual.", "Spin–orbit coupling, left out unless a result names it, is strong in At. In our r²SCAN tests it raised four astatides' formation energies by 0.2 eV per At atom, lowered KAtF₄'s by as much, and narrowed the astatides' gaps by up to 0.9 eV.", "r²SCAN+rVV10 can choose the wrong magnetic order, or give one to a crystal that really has none."], "structure": {"cell": {"a": 4.461, "c": 10.98}, "sites": [["Gd", "2d", "1/3", "2/3", 0.1556], ["Pb", "1a", 0, 0, 0], ["At", "2d", "1/3", "2/3", 0.6583]], "relaxed_in": "r²SCAN+rVV10", "starting_structure": "a guess, made by putting other elements into another crystal's structure, with its cell estimated from like compounds, by learned potentials and a fit to DFT's volumes"}, "values": {"band_gap_eV": 0.33, "gap_type": "indirect", "valence_top_at": "Γ", "conduction_bottom_at": "M", "least_direct_gap_eV": 0.83, "least_direct_gap_at": "M", "band_gap_with_spin_orbit_eV": null}, "ground_state": {"method": "r²SCAN+rVV10", "program": "dft", "energy_above_hull_meV_per_atom": 0, "band_gap_eV": 0.25, "band_gap_with_spin_orbit_eV": 0.0, "magnetic_order": "antiferromagnetic"}, "run_times": {"this_property": ["HSE06 single point with band energies, 3 runs (5 atoms, 50 k-points, spin-polarised): from 44 s (bands at 2 k-points) to 88 s (bands at 7 k-points) on 16 vCPUs, summing to 3.3 min.", "PBEsol+U single point, 2 runs (5 atoms, 36 k-points, spin-polarised): 6 to 11 s each on 4 vCPUs.", "PBEsol+U search for the lowest filling of the orbitals (5 atoms, 36 k-points, spin-polarised, light settings): 7 s on 4 vCPUs (AMD EPYC).", "Together these used 55 vCPU-minutes."]}}